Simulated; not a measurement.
{"formula": "Mn3ZnC", "space_group": "Pm-3m", "property": "phonon spectrum", "method": {"name": "harmonic phonons by finite displacements in r²SCAN", "program": "The DFT code for the forces and phonopy 4.13 for the interpolation, with our own scripts for the force constants and sums", "known_error": "In our tests on crystals that r²SCAN makes magnetic metals, the highest optical frequency at Γ, without any longitudinal shift, was typically 4% from the measured one and at worst 19% (12 crystals), but it gave a stable ferromagnet (hcp Co) a large imaginary mode in two programs."}, "notes": ["The force constants are from frozen waves at 5 distinct wavevectors, on a superlattice that is at least 11 Å across.", "The electrons are smeared by 0.15 eV, which weakens any anomaly that comes from the Fermi surface.", "The sums over the modes are given whether or not the crystal survives to each temperature, and leave out anharmonicity, thermal expansion, the electrons' part and the spins' part.", "The k-points can move a metal's low modes far: in our tests a denser mesh raised one by half in one metal, and made a large imaginary one real in another.", "An instability that the Fermi surface causes between the calculated wavevectors could be missed, as could a weak one to a uniform strain.", "The Debye temperature is that of a Debye spectrum with the same mean frequency, and can lie far from the usual one, which rests on the sound waves.", "The dispersion's lines are in the reciprocal axes of the conventional cell, and run from Γ up to the wave that doubles the primitive cell. A point with * is interpolated, which is least sure for the lowest branches, and can make a real mode imaginary.", "The remaining notes are on the crystal's structure and ground state.", "A non-collinear magnetic order, of which none was calculated, may be lower.", "r²SCAN can give a metal moments that are too large, or that the real one lacks, and can choose the wrong order.", "r²SCAN's large moments on Mn made several metals' volumes over 5% too large in our tests."], "caution": "The crystal's structure or ground state is in some doubt; see the notes after the results.", "structure": {"cell": {"a": 3.97}, "sites": [["Mn", "3c", 0, 0.5, 0.5], ["Zn", "1a", 0, 0, 0], ["C", "1b", 0.5, 0.5, 0.5]], "relaxed_in": "r²SCAN", "starting_structure": "a calculated one from the Materials Project"}, "values": {"has_imaginary_modes": false, "highest_frequency_cm-1": 661, "optical_frequencies_at_gamma_cm-1": [154, 154, 154, 191, 191, 191, 240, 240, 240, 661, 661, 661], "frequencies_at_zone_boundary_cm-1": {"M": [87, 120, 120, 137, 138, 138, 160, 160, 189, 200, 282, 357, 639, 639, 641], "R": [97, 97, 97, 133, 133, 133, 201, 201, 201, 292, 292, 380, 627, 627, 627], "X": [123, 123, 135, 135, 138, 143, 164, 173, 173, 227, 227, 311, 650, 650, 656]}, "dispersion_cm-1": {"(ζ, 0, 0)": {"ζ = 0": [0, 0, 0, 154, 154, 154, 191, 191, 191, 240, 240, 240, 661, 661, 661], "ζ = 1/8*": [38, 38, 63, 154, 154, 156, 185, 189, 189, 238, 238, 249, 659, 659, 661], "ζ = 1/4*": [73, 73, 108, 152, 152, 159, 169, 183, 183, 233, 233, 273, 656, 656, 660], "ζ = 3/8*": [104, 104, 131, 146, 146, 151, 162, 176, 176, 229, 229, 300, 651, 651, 658], "ζ = 1/2": [123, 123, 135, 135, 138, 143, 164, 173, 173, 227, 227, 311, 650, 650, 656]}, "(ζ, ζ, 0)": {"ζ = 0": [0, 0, 0, 154, 154, 154, 191, 191, 191, 240, 240, 240, 661, 661, 661], "ζ = 1/8*": [52, 57, 84, 154, 155, 156, 180, 186, 186, 235, 244, 250, 658, 659, 660], "ζ = 1/4*": [93, 93, 131, 145, 151, 151, 163, 172, 187, 221, 257, 287, 652, 653, 655], "ζ = 3/8*": [96, 121, 123, 127, 146, 150, 156, 161, 197, 201, 274, 335, 644, 644, 645], "ζ = 1/2": [87, 120, 120, 137, 138, 138, 160, 160, 189, 200, 282, 357, 639, 639, 641]}, "(ζ, ζ, ζ)": {"ζ = 0": [0, 0, 0, 154, 154, 154, 191, 191, 191, 240, 240, 240, 661, 661, 661], "ζ = 1/8*": [67, 67, 98, 154, 154, 157, 176, 184, 184, 242, 242, 252, 657, 658, 658], "ζ = 1/4": [102, 102, 137, 138, 139, 139, 172, 184, 184, 255, 255, 298, 647, 650, 650], "ζ = 3/8*": [98, 98, 105, 132, 132, 136, 192, 195, 195, 278, 278, 355, 634, 635, 635], "ζ = 1/2": [97, 97, 97, 133, 133, 133, 201, 201, 201, 292, 292, 380, 627, 627, 627]}}, "density_of_states": {"bin_width_cm-1": 40, "percent_of_modes": [0, 1, 13, 27, 18, 6, 7, 3, 3, 0, 0, 0, 0, 0, 0, 3, 17]}, "mean_frequency_cm-1": 269, "mean_frequency_by_element_cm-1": {"Mn": 199, "Zn": 136, "C": 609}, "debye_temperature_of_the_mean_frequency_K": 515, "widest_gap_cm-1": 247, "branch_groups": [{"branches": 12, "range_cm-1": [0, 380], "kinetic_energy_percent": {"Mn": 73, "Zn": 25}}, {"branches": 3, "range_cm-1": [627, 661], "kinetic_energy_percent": {"C": 91}}], "zero_point_energy_meV_per_atom": 50.0, "vibrational_free_energy_meV_per_atom": {"50 K": 50, "100 K": 47, "200 K": 34, "298 K": 11, "600 K": -99, "1000 K": -301}, "vibrational_entropy_J_per_K_mol_atoms": {"50 K": 1.7, "100 K": 7.7, "200 K": 18.4, "298 K": 26.3, "600 K": 42.1, "1000 K": 54.5}, "isochoric_heat_capacity_J_per_K_mol_atoms": {"50 K": 4.8, "100 K": 12.3, "200 K": 18.4, "298 K": 21.0, "600 K": 23.7, "1000 K": 24.5}, "isochoric_specific_heat_at_298_K_J_per_g_K": 0.434, "mean_on_site_force_constant_N_per_m": {"Mn": 164, "Zn": 74, "C": 273}, "rms_displacement_along_one_axis_at_298_K_Å": {"Mn": 0.078, "Zn": 0.083, "C": 0.064}, "rms_displacement_along_one_axis_at_0_K_Å": {"Mn": 0.043, "Zn": 0.044, "C": 0.051}}, "measured": ["Measured: heat capacity 140.2 J/(mol K) (302 K)."], "ground_state": {"method": "r²SCAN", "program": "dft", "energy_above_hull_meV_per_atom": 0, "magnetic_order": "ferromagnetic", "kind_of_order_is_decided_in_this_method": false}, "notes_on_the_results": {"notes": ["The zone's boundary is listed only where a wave doubles the cell. The softest mode there has 100% of its kinetic energy on Mn. Mn moves furthest.", "The forces are those of its calculated ferromagnetic order at 0 K.", "The remaining notes are on the crystal's structure and ground state.", "The magnetic order is undecided, since the lowest states are too close to rank with confidence."]}, "run_times": {"this_property": ["r²SCAN single point (5 atoms, 2,000 k-points, spin-polarised): 21 s on 4 vCPUs (AMD EPYC).", "r²SCAN single point, 11 runs (spin-polarised): from 40 s (5 atoms, 2,000 k-points) to 3.9 min (20 atoms, 500 k-points) on 16 vCPUs (AMD EPYC), summing to 19 min.", "phonopy, phonon spectrum and thermal properties from given force constants (5 atoms): 2 s on 4 vCPUs (AMD EPYC).", "phonopy, phonon density of states from given force constants (5 atoms): 3 s on 4 vCPUs (AMD EPYC).", "phonopy, phonon dispersion from given force constants (5 atoms): 2 s on 4 vCPUs (AMD EPYC).", "Together these used 5.1 vCPU-hours."]}}